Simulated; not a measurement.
{"formula": "Ba5Mg2Zn", "space_group": "Pbam", "property": "electric field gradients and quadrupole couplings", "method": {"name": "r²SCAN", "program": "dft", "known_error": "These runs use the DFT code's usual PAW data, as the ground state did."}, "notes": ["The gradients are for atoms at rest. Vzz is the tensor's principal value of largest size. A coupling is the size of eQVzz/h, for the isotope's tabulated quadrupole moment Q (Stone, IAEA, INDC(NDS)-0833, 2021). A site's number counts its element's sites in the structure's order.", "The gradients are those of the magnetic state, whose order, uneven filling of the orbitals or slight distortion can give a site a gradient or an asymmetry that the structure's symmetry forbids. Where it makes a site's atoms differ, the largest is given. An NQR line leaves out the hyperfine field of that order, which would split it."], "caution": "Some of these results are doubtful; see the notes after them.", "values": {"sites": {"Ba1": {"Vzz_1e21_V_per_m2": 2.99, "asymmetry": 0.18, "isotope": "137Ba", "quadrupole_coupling_size_MHz": 17.0, "highest_NQR_line_MHz": 8.57}, "Ba2": {"Vzz_1e21_V_per_m2": 7.32, "asymmetry": 0.25, "isotope": "137Ba", "quadrupole_coupling_size_MHz": 41.7, "highest_NQR_line_MHz": 21.1}, "Ba3": {"Vzz_1e21_V_per_m2": -1.71, "asymmetry": 0.56, "isotope": "137Ba", "quadrupole_coupling_size_MHz": 9.77, "highest_NQR_line_MHz": 5.13}, "Mg": {"Vzz_1e21_V_per_m2": 0.37, "asymmetry": 0.55, "isotope": "25Mg", "quadrupole_coupling_size_MHz": 1.77, "highest_NQR_line_MHz": 0.505}, "Zn": {"Vzz_1e21_V_per_m2": 3.23, "asymmetry": 0.31, "Vzz_axis": "at 12° to its shortest bond (to Ba)", "isotope": "67Zn", "quadrupole_coupling_size_MHz": 9.53, "highest_NQR_line_MHz": 2.81}}}, "structure": {"cell": {"a": 7.8, "b": 15.116, "c": 6.061}, "sites": [["Ba", "2a", 0, 0, 0], ["Ba", "4g", 0.1199, 0.2864, 0], ["Ba", "4h", 0.1599, 0.5974, 0.5], ["Mg", "4h", 0.1376, 0.8599, 0.5], ["Zn", "2c", 0, 0.5, 0]], "relaxed_in": "r²SCAN", "starting_structure": "a calculated one from the Alexandria database"}, "ground_state": {"method": "r²SCAN", "program": "dft", "energy_above_hull_meV_per_atom": null, "magnetic_order": "antiferromagnetic"}, "notes_on_the_results": {"notes": ["At Ba1, Ba2, Ba3 and Mg, a coarser mesh of k-points may change the gradient by up to a quarter, or by 0.04 × 10²¹ V/m² where it is small.", "The remaining notes are on the crystal's structure and ground state.", "Only some starts reach its moments, and DFT often gives such a metal moments that the real one lacks, so this one's may not be real.", "We don't give the energy above the hull, which is in doubt."]}, "run_times": {"this_property": ["r²SCAN single point with electric field gradients (16 atoms, 252 k-points, spin-polarised): 9.5 min on 16 vCPUs (Intel Xeon).", "r²SCAN single point with electric field gradients on a coarser k-mesh as a check (16 atoms, 140 k-points, spin-polarised): 4.6 min on 16 vCPUs (Intel Xeon).", "Together these used 3.8 vCPU-hours."]}}